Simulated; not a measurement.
{"formula": "Ca2Ga6Al", "space_group": "P-3m1", "property": "optical response and colour of a metal", "method": {"name": "r²SCAN", "program": "dft", "known_error": "In our tests on 21 metals, its reflectance near 633 nm missed the measured one by 4 percentage points in the median, but by 19 to 28 in copper, TiN and AuAl₂, and in an earlier test by 38 in VN."}, "notes": ["The spectrum is that of independent particles, without local fields or spin–orbit coupling. The free electrons' damping isn't calculated, but taken as 0.1 eV. The transitions between bands are smeared by 0.1 eV, and their lifetimes, which would smooth peaks and dips, are left out.", "A reflectance is a flat surface's at normal incidence, and the colour is that of its mirror reflection in daylight. They and ε are means over polarisations. The film is free-standing and has that mean ε, and the sunlight is AM1.5G. The sphere is far smaller than the wavelength, and a value for a range is a mean over photon energy.", "The lowest plasmon is taken as the first energy at which ε₁ rises through zero with an ε₂ under 2, or under 5 if that zero is sharp. The strongest peak of energy loss can lie far higher. Over 8 eV ε₁ often grazes zero, so the plasmon can be many eV wide, and another zero could have counted. Its energy hasn't been tested against measurement."], "values": {"unscreened_plasma_energy_of_free_electrons_eV": 5.17, "least_unscreened_plasma_energy_over_polarisations_eV": 3.33, "polarisation_of_plasmon_and_onset": "across c", "lowest_plasmon_eV": 13.49, "interband_onset_eV": null, "reflectance_percent": {"450 nm": 67, "550 nm": 69, "633 nm": 66, "650 nm": 66}, "permittivity_at_633_nm": {"ε1": -8.0, "ε2": 30}, "interband_ε2": {"0.5 eV": 102, "0.75 eV": 85, "1 eV": 54, "1.25 eV": 36, "1.5 eV": 33, "2 eV": 30, "3 eV": 17, "5 eV": 4.7}, "plasmonic_quality_−ε1/ε2_at_633_nm": 0.27, "colour_CIELAB": {"L*": 86, "a*": -2, "b*": 1, "C*": 2}, "sunlight_absorbed_by_an_opaque_piece_percent": 30, "daylight_through_a_10_nm_film_percent": 15, "width_of_hyperbolic_range_eV": 0.0, "absorption_of_a_small_sphere_in_water_um2_per_um3": {"400 to 700 nm": 10, "700 to 1350 nm": 3.1}, "mean_interband_ε2_from_800_to_2500_nm": 60}, "structure": {"cell": {"a": 5.881, "c": 5.866}, "sites": [["Ca", "2d", "1/3", "2/3", 0.1391], ["Ga", "6i", 0.1778, 0.8222, 0.6626], ["Al", "1a", 0, 0, 0]], "relaxed_in": "r²SCAN", "starting_structure": "a calculated one from the Alexandria database"}, "ground_state": {"method": "r²SCAN", "program": "dft", "energy_above_hull_meV_per_atom": 45, "magnetic_order": "none"}, "notes_on_the_results": {"notes": ["The free electrons' plasma energy is 5.17 eV (5.9 across c and 3.3 along c). The plasmon is given for light polarised across c, where the crystal conducts best. With the transitions between bands, the lowest plasmon lies at 13.49 eV, where that polarisation's ε₁ rises through zero and ε₂, with the free electrons' part, is 0.12.", "Up to 8 eV, the mean ε₂ of the transitions between bands has a local peak of 108 at 0.6 eV. For light polarised across c, the ε₂ of the transitions between bands is already over 1 at 0.3 eV, the lowest energy that is looked at, so no onset is given. A clear window, in which it stays under 1 just above the plasmon, is looked for only where the plasmon lies under 5 eV.", "At 633 nm, by axis, ε is −14 + 28i across c and 4.2 + 34i along c. Depending on the polarisation, it reflects 69% across c and 60% along c, a contrast of 9 points.", "The absorption of a small sphere of it in water has no strong, clear peak between 0.5 and 5 eV, but rises to 84 μm² per μm³ by 5 eV. The sphere's plasmon needs ε₁ near −3.5 and a small ε₂.", "From 0.43 eV to 2.11 eV, ε₁ is negative for one polarisation and positive for another. But to count as hyperbolic it has to be larger in size than ε₂ in both, and no such range is 0.05 eV wide. Within that stretch it comes nearest at 1.40 eV, where ε is −25 + 34i across c and 13 + 32i along c."]}, "run_times": {"this_property": ["r²SCAN single point with independent-particle optics (9 atoms, 486 k-points, 113 bands, k·p interpolation between the k-points): 70 s on 4 vCPUs (AMD EPYC)."]}}